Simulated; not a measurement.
{"formula": "CaLaPd4Sn2", "space_group": "P-6m2", "property": "relaxed structure and formation energy", "method": {"name": "r²SCAN", "program": "dft", "known_error": "On alloys and other crystals with few anions or none in our tests, it missed measured formation enthalpies by 0.05 eV per atom and volumes by 1.5% on average. Its competing phases and elements may have used any of our builds. Put on one zero, their energies agreed within 0.13 meV per atom in nine of ten, but about one magnetic run in fifty ended in another state."}, "notes": ["A learned potential took the relaxation's first steps, and DFT finished it. No distortion of lower symmetry was looked for, except any that an order of spins or orbitals brings, so the crystal may be unstable against one.", "The values with spin–orbit coupling rest on a further run, with no atom moved. All the others leave it out.", "The hull is built from a list of measured and predicted phases of these elements, in the same method. Most of those were relaxed by a learned potential and then loosely by DFT, which in a few left the potential's cell as it was.", "In our tests the cohesive energies of 22 transition metals missed by 0.4 eV per atom on average, and a compound carries its elements' errors in proportion.", "The states at the Fermi level are averaged over about 0.1 eV.", "A label such as Pd1 counts that element's sites, in the structure's order.", "Our list of phases has no other structure of this formula, so none was compared.", "r²SCAN puts grey tin, the reference for Sn, about 0.1 eV per atom too far below white tin, the metal (against the real difference in Mehl et al., arXiv:2010.07168). So a metal's formation energy can be about 0.1 eV too high for each Sn atom, as our fit to measured intermetallics also finds, with a wide scatter. That changes its energy above the hull only where elemental Sn is a competing phase."], "structure": {"cell": {"a": 4.614, "c": 9.302}, "sites": [["Ca", "1a", 0, 0, 0], ["La", "1d", "1/3", "2/3", 0.5], ["Pd", "2g", 0, 0, 0.3194], ["Pd", "2h", "1/3", "2/3", 0.1742], ["Sn", "2i", "2/3", "1/3", 0.2373]], "relaxed_in": "r²SCAN", "before_relaxation": {"source": "a calculated one from the Open Quantum Materials Database", "space_group": "P-6m2", "cell": {"a": 4.633, "c": 9.291}, "sites": [["Ca", "1a", 0, 0, 0], ["La", "1d", "1/3", "2/3", 0.5], ["Pd", "2g", 0, 0, 0.3249], ["Pd", "2h", "1/3", "2/3", 0.1716], ["Sn", "2i", "2/3", "1/3", 0.2421]]}}, "values": {"formation_energy_eV_per_atom": -0.81, "energy_above_hull_meV_per_atom": 25, "cohesive_energy_eV_per_atom": 4.43, "band_gap_eV": 0.0, "states_at_fermi_level_per_eV_per_atom": 0.55, "unenhanced_sommerfeld_coefficient_mJ_per_K2_per_mol_of_atoms": 1.29, "density_g_per_cm3": 8.15, "volume_Å3_per_atom": 21.44, "magnetic_order": "none", "formation_energy_with_spin_orbit_eV_per_atom": -0.807, "band_gap_with_spin_orbit_eV": 0.0, "states_at_fermi_level_with_spin_orbit_per_eV_per_atom": 0.55, "dimensions_of_bonding": 3, "is_polar": false, "nearest_neighbours_Å": {"Pd–Sn": 2.73, "Ca–Pd": 2.97, "La–Pd": 3.03}, "neighbours": {"Ca": "8 Pd (2 at 2.97 and 6 at 3.12 Å) and 6 Sn at 3.46 Å", "La": "8 Pd (2 at 3.03 and 6 at 3.15 Å) and 6 Sn at 3.61 Å", "Pd1": "3 Sn at 2.77 Å, 1 Ca at 2.97 Å, 4 Pd (3 at 2.99 and 1 at 3.36 Å) and 3 La at 3.15 Å", "Pd2": "3 Sn at 2.73 Å, 4 Pd (3 at 2.99 and 1 at 3.24 Å), 1 La at 3.03 Å and 3 Ca at 3.12 Å", "Sn": "6 Pd (3 at 2.73 and 3 at 2.77 Å), 3 Ca at 3.46 Å and 3 La at 3.61 Å [distorted icosahedron]"}, "lowest_mixture_of_other_formulas": [{"formula": "CaPdSn", "space_group": "Pnma", "share_of_atoms": 0.375, "formation_energy_eV_per_atom": -0.843, "structure_is_from": "the Materials Project"}, {"formula": "LaPd3Sn2", "space_group": "Pnma", "share_of_atoms": 0.321, "formation_energy_eV_per_atom": -0.813, "structure_is_by_analogy": true}, {"formula": "La4Pd12Sn", "space_group": "Im-3m", "share_of_atoms": 0.304, "formation_energy_eV_per_atom": -0.85, "structure_is_from": "Alexandria"}], "energy_above_that_mixture_meV_per_atom": 25}, "notes_on_the_results": {"notes": ["The formation energy is relative to fcc Ca, double hcp La, fcc Pd (ferromagnetic in r²SCAN, unlike the real metal; the moments lower that metal by about 10 meV per Pd atom) and grey Sn.", "No lower state came from starting with parallel spins."]}, "run_times": {"relaxation_and_ground_state": ["The learned potential PET-MAD, first guess at the structure, which DFT may not use (8 atoms): 9 s on 4 vCPUs (AMD EPYC).", "r²SCAN single point, 5 runs (8 atoms): from 10 s (256 k-points, light settings) to 26 s (726 k-points) on 4 vCPUs (AMD EPYC), summing to 86 s.", "r²SCAN relaxation (8 atoms, 256 k-points, 5 steps): 26 s on 4 vCPUs (AMD EPYC).", "r²SCAN single point with band energies (8 atoms, 405 k-points, bands at 114 k-points): 29 s on 4 vCPUs (AMD EPYC).", "r²SCAN single point with density of states (8 atoms, 196 k-points, 1,568-point k-mesh for the density of states): 25 s on 4 vCPUs (AMD EPYC).", "r²SCAN+SOC single point with density of states (8 atoms, 196 k-points, 1,568-point k-mesh for the density of states): 31 s on 16 vCPUs (AMD EPYC).", "Together these used 20 vCPU-minutes."]}}